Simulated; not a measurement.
{"formula": "GdPSe2S2", "space_group": "P-1", "property": "magnetic ordering temperature, exchange couplings and magnons", "method": {"name": "r²SCAN+rVV10 fit to collinear orders' energies, with a classical Monte Carlo", "program": "The DFT code and UppASD 6.0.2", "known_error": "Our tests had too few crystals with such spins to give its error."}, "notes": ["These values belong to the calculated collinear order, which may well not be the real one, and another order would have others.", "The couplings are from the energies of collinear orders, with the relaxed crystal held. 16 runs were made, in cells of up to 24 atoms. The k-meshes have 16 to 36 points.", "The model leaves out anisotropy, which can hold a collinear order against a small gain.", "The Curie–Weiss temperature is much rougher than an ordering temperature, and can have the wrong sign where couplings compete.", "A coupling's neighbours are the number of such pairs that an atom of its first site has, on average.", "With the same couplings, quantum spins S would have mean-field and Curie–Weiss temperatures (S + 1)/S times as large as these classical ones.", "The model leaves out the spins' dipolar energy, which matters where they order at a few kelvin.", "The remaining notes are on the crystal's structure and ground state.", "The gap in r²SCAN+rVV10 is typically 20 to 30% too narrow, by our tests.", "r²SCAN+rVV10 can choose the wrong magnetic order, or give one to a crystal that really has none."], "caution": "Some of these results are doubtful; see the notes after them.", "values": {"neel_temperature_K": null, "mean_field_temperature_K": null, "curie_weiss_temperature_K": -1.3, "model_keeps_the_order": false, "magnon_bandwidth_meV": null, "mean_spins_with_what_they_induce_μB": {"Gd": 7.0}, "chief_couplings": [{"pair": "Gd–Gd", "distance_Å": 4.3, "neighbours": 1, "spins": "opposed", "J_meV": -0.3}, {"pair": "Gd–Gd", "distance_Å": 4.36, "neighbours": 1, "spins": "opposed", "J_meV": -0.18}, {"pair": "Gd–Gd", "distance_Å": 4.98, "neighbours": 1, "spins": "opposed", "J_meV": 0.08}, {"pair": "Gd–Gd", "distance_Å": 5.17, "neighbours": 1, "spins": "opposed", "J_meV": 0.01}, {"pair": "Gd–Gd", "distance_Å": 6.5, "neighbours": 2, "spins": "parallel", "J_meV": -0.09}, {"pair": "Gd–Gd", "distance_Å": 6.52, "neighbours": 2, "spins": "parallel", "J_meV": 0.11}]}, "structure": {"cell": {"a": 6.501, "b": 6.52, "c": 7.09, "alpha": 86.7, "beta": 89.6, "gamma": 89.03}, "sites": [["Gd", "2i", 0.2427, 0.2049, 0.0618], ["P", "2i", 0.2496, 0.7056, 0.2094], ["Se", "2i", 0.2462, 0.6353, 0.9048], ["Se", "2i", 0.2524, 0.4323, 0.395], ["S", "2i", -0.001, 0.1014, 0.7488], ["S", "2i", 0.4946, 0.8955, 0.2467]], "relaxed_in": "r²SCAN+rVV10", "starting_structure": "a calculated one from the Open Quantum Materials Database"}, "ground_state": {"method": "r²SCAN+rVV10", "program": "dft", "energy_above_hull_meV_per_atom": 9, "magnetic_order": "antiferromagnetic", "kind_of_order_is_decided_in_this_method": false}, "notes_on_the_results": {"notes": ["Some of its fitted couplings may be false, so none of these values can be relied on.", "They are fitted to E = −Σ J e·e over pairs of unit vectors, so a positive J favours parallel spins. There are 7 couplings, out to 7.1 Å, which take in those of longer bonds. Of the couplings, 1 is too small to tell from none, and taken as none. The fit misses the energies by 0.01 meV per spin, where those energies span 0.69 meV per spin.", "All of one atom's couplings add up to: Gd +0.41 meV. In such a sum each counts as positive where it favours this order. In the model, parallel spins lie 0.37 meV per spin above this order, with the structure held.", "Cooled in UppASD, the model ends in a spiral or canted state, 0.04 meV per spin below this order. That gain is 17.1% of the cooled state's energy. In that state the Gd–Gd pairs at 4.30 Å that are opposed in this order have a mean cosine of −0.61, and the Gd–Gd pairs at 6.50 Å that are parallel in this order have a mean cosine of −0.50.", "In a classical Monte Carlo (UppASD) the cooled state orders at 0.52 K, against 1.9 K in mean field. Since that state isn't the collinear order that was calculated, neither of its temperatures is given as a value. In one direction its order has next to no stiffness, since its layers or chains are hardly coupled or since couplings cancel, and a lone layer or chain of such spins never quite orders. So the Monte Carlo's figure is only an estimate: the temperature at which the order spreads across the finite sample that was simulated, or across one of its layers. Whether and where the real crystal orders would depend on its anisotropy and on quantum fluctuations, which are left out.", "The fit has strong couplings of opposite signs at about 6.5 Å. They may stand in for a longer bond that it lacks, in which case its ordering temperature and magnons may be far off.", "The remaining notes are on the crystal's structure and ground state.", "The magnetic order is undecided, since the lowest states are too close to rank with confidence.", "The gap depends on the order: in r²SCAN+rVV10 and on the same k-points, another state, with a net moment of 7.0 μB per formula unit, has a gap that is 0.12 eV narrower."]}, "run_times": {"this_property": ["r²SCAN+rVV10 single point, 16 runs (spin-polarised): from 7 s (24 atoms, 16 k-points) to 38 s (24 atoms, 18 k-points) on 16 vCPUs, summing to 4.8 min.", "UppASD, classical Heisenberg Monte Carlo temperature scan with the model's ground state (2 spins and 8 couplings per cell, supercells of some thousands of spins): 2.1 min on 16 vCPUs (AMD EPYC).", "Together these used 1.8 vCPU-hours."]}}